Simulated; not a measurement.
{"formula": "K2MgF4", "space_group": "I4/mmm", "property": "elastic stiffness", "method": {"name": "r²SCAN, from the stresses under strains of about 1% with the atoms relaxed, at 0 K", "program": "dft", "known_error": "In our tests of r²SCAN on semiconductors and insulators without moments, the bulk modulus was typically 6% from the measured one (167 crystals), and the shear modulus 4%, mostly too high (57)."}, "notes": ["The constants are the independent ones, in Voigt's notation, with x along a and y in the plane of a and b.", "The first three moduli are a polycrystal's, as Hill's means of Reuss's and Voigt's bounds, and they give the sound speeds and the Debye temperature. The hydrostatic bulk modulus is a single crystal's, in the limit of zero pressure. The minimum conductivity is Cahill's estimate of what vibrations alone would carry in the same solid fully disordered, at high temperature, and isn't the crystal's.", "An elastically stable crystal can still have unstable vibrations.", "The remaining notes are on the crystal's structure and ground state.", "The gap of a halide in r²SCAN is typically 25 to 35% too narrow, by our tests."], "structure": {"cell": {"a": 3.959, "c": 13.126}, "sites": [["K", "4e", 0, 0, 0.3524], ["Mg", "2a", 0, 0, 0], ["F", "4c", 0, 0.5, 0], ["F", "4e", 0, 0, 0.1522]], "relaxed_in": "r²SCAN", "starting_structure": "a calculated one from the Materials Project"}, "values": {"bulk_modulus_GPa": 53.5, "shear_modulus_GPa": 28.4, "young_modulus_GPa": 72.3, "poisson_ratio": 0.27, "elastically_stable": true, "elastic_constants_GPa": {"C11": 107, "C12": 27.7, "C13": 28.6, "C33": 98.2, "C44": 18.9, "C66": 36.2}, "density_g_per_cm3": 2.88, "hydrostatic_bulk_modulus_GPa": 53.5, "bulk_modulus_bounds_GPa": [53.5, 53.5], "shear_modulus_bounds_GPa": [26.8, 29.9], "universal_anisotropy_index": 0.57, "bulk_over_shear_modulus": 1.88, "young_moduli_along_x_y_z_GPa": [94.6, 94.6, 86.0], "linear_compressibilities_along_x_y_z_per_TPa": [6.02, 6.02, 6.68], "longitudinal_sound_speed_km_per_s": 5.63, "transverse_sound_speed_km_per_s": 3.14, "mean_sound_speed_km_per_s": 3.49, "debye_temperature_K": 425, "minimum_lattice_thermal_conductivity_W_per_m_K": 1.1}, "measured": ["Measured: density 2.88 g/cm³ (pycnometry)."], "ground_state": {"method": "r²SCAN", "program": "dft", "energy_above_hull_meV_per_atom": 0, "magnetic_order": "none"}, "run_times": {"this_property": ["r²SCAN relaxation in a fixed cell for the elastic constants, 2 runs (7 atoms, 243 k-points, 4 steps): 6 to 8 s each on 16 vCPUs (AMD EPYC).", "r²SCAN relaxation in a fixed cell for the elastic constants, 3 runs (7 atoms, 243 k-points): from 8 s (2 steps) to 17 s (3 steps) on 4 vCPUs (AMD EPYC), summing to 39 s.", "Together these used 6.3 vCPU-minutes."]}}